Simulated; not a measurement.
{"material": "TiNi₂Ga on AlN(0001)", "family": "contacts to nitride semiconductors", "design": {"semiconductor": "AlN", "face": "(0001)", "contact": "TiNi2Ga"}, "name": "TiNi₂Ga on AlN(0001)", "semiconductor": "AlN", "semiconductor_face": "(0001)", "contact": "TiNi2Ga", "contact_structure": "relaxed from COD 1522461", "contact_space_group": "Fm-3m", "spin": "none, so any magnetic order is left out", "terminating_element": null, "segregated_element": null, "method": "Periodic cells of alternating semiconductor and contact, each with two interfaces and its own orientation of the contact, which takes the strain. The learned potential PET-MAD chose each cell's endings and arrangement. Our DFT code then relaxed all but the semiconductor's middle in r²SCAN (PAW, 480 eV). A barrier joins r²SCAN's Fermi level to the bulk's HSE06 band edges through the electrostatic potential in that middle, with spin–orbit coupling in the valence edge. It is the named face's, and the interface energy is the mean of that face's and the opposite one's. The interface energy is against the bulk semiconductor and the strained contact, whose strain energy is the learned potential's, at the chemical potentials given, which are in the middle of any range that is left free, and against the pure element for any added atoms. That with no reservoir has each cell at the potentials that favour it least, of those that the two crystals allow. A relaxation has settled once its forces are under 0.12 eV/Å and the next step promises under 0.03 eV, or once they are under 0.35 eV/Å and two steps have gained under 0.03 eV.", "check_against_measurements": {"summary": "This method failed its comparison with measurements on such contacts. Against published electron barriers of 13 contacts on GaN and AlN, it was 1.16 eV off (root mean square), though studies of n-type and p-type layers differ by more than that among themselves. Within one study, the difference between two contacts was 1.00 eV off, which is worse than the 0.42 eV of predicting none. AlGaN₂, BN, most compounds and interface energies are unchecked. That comparison came before the search was made to favour stoichiometric faces, and a rerun of most of its cases was still worse than predicting none. The calculated gaps of GaN and AlN are 3.15 and 5.61 eV, against a measured 3.43 (Liu et al., MRS Proceedings) and 6.02 (Physical Review B 82, 075208, 2010). So these values are this method's, and aren't known to be a real contact's.", "properties": {}}, "notes": ["with one cell, the barrier is that of the arrangement found, and another search could give a different one", "on this polar face the barrier is rough, as the potential's slope in the semiconductor's middle is followed in a straight line to the face", "every interface is clean and at 0 K; the search lets the outer 3 to 4 Å of each crystal mix, which for a reactive metal can take up most or all of the contact, as that may be only 11 Å thick", "the search is short and can miss the lowest arrangement, and the barriers have no image lowering or band bending", "the k-mesh is shifted to leave out the zone's centre, so states at a band's very edge aren't sampled; a negative barrier means that the Fermi level lies in the band, and its size is rough", "VASP supplied the band edges' small steps from the k-mesh to the true extrema, and the spin–orbit shift", "in choosing the cells, any more or less N than a stoichiometric face has was priced at whichever end of the semiconductor's range of chemical potentials favours it least", "the search could add or remove outer atoms, so the element that meets the contact needn't be the one that usually ends this face"], "electron_barrier_eV": 2.46, "hole_barrier_eV": 3.14, "hse06_band_gap_eV": 5.61, "interface_energy_J_per_m2": 2.11, "interface_energy_with_no_reservoir_J_per_m2": 2.22, "values_are": "means over the cells", "cells_without_a_result": 0, "barrier_standard_error_eV": 0.27, "barrier_standard_error_is": "from the 0.27 eV by which such a contact's cells usually scatter", "chemical_potentials_against_the_elements_eV": {"Al": -1.63, "N": -1.63, "Ti": -0.75, "Ni": -0.37, "Ga": -0.75}, "cells": [{"contact_face": "(111)", "contact_strains_percent": [-0.4, -0.4], "area_angstrom2": 58.5, "formula": "Al63Ga16N63Ni30Ti16", "electron_barrier_eV": 2.46, "hole_barrier_eV": 3.14, "interface_energy_J_per_m2": 2.11, "rough_electron_barrier_at_the_opposite_face_eV": 2.61, "k_mesh": [4, 4, 1], "largest_force_eV_per_angstrom": 0.049, "relaxation_settled": true, "thickest_mixed_layer_angstrom": 0.0, "contact_atoms": 62, "contact_atoms_over_3.6_angstrom_from_the_semiconductors": 44, "structure_from_the_learned_potential": {"lattice_angstrom": [[-1.553, 8.069, 0.0], [-6.212, -5.38, 0.0], [-0.955, 2.962, 36.501]], "species": ["Ni", "Ni", "Ni", "Ni", "Ga", "Ga", "Ga", "Ga", "Ni", "Ni", "Ni", "Ni", "Ti", "Ti", "Ti", "Ni", "Ti", "N", "N", "N", "N", "N", "N", "N", "Al", "Al", "Al", "Al", "Al", "Al", "Al", "N", "N", "N", "N", "N", "N", "N", "Al", "Al", "Al", "Al", "Al", "Al", "Al", "N", "N", "N", "N", "N", "N", "N", "Al", "Al", "Al", "Al", "Al", "Al", "Al", "N", "N", "N", "N", "N", "N", "N", "Al", "Al", "Al", "Al", "Al", "Al", "Al", "N", "N", "N", "N", "N", "N", "N", "Al", "Al", "Al", "Al", "Al", "Al", "Al", "N", "N", "N", "N", "N", "N", "N", "Al", "Al", "Al", "Al", "Al", "Al", "Al", "N", "N", "N", "N", "N", "N", "N", "Al", "Al", "Al", "Al", "Al", "Al", "Al", "N", "N", "N", "N", "N", "N", "N", "Al", "Al", "Al", "Al", "Al", "Al", "Al", "N", "N", "N", "N", "N", "N", "N", "Al", "Al", "Al", "Al", "Al", "Al", "Al", "Ni", "Ni", "Ni", "Ga", "Ga", "Ga", "Ga", "Ni", "Ni", "Ti", "Ti", "Ti", "Ti", "Ni", "Ni", "Ni", "Ni", "Ga", "Ga", "Ga", "Ga", "Ni", "Ni", "Ni", "Ni", "Ti", "Ti", "Ti", "Ti", "Ni", "Ni", "Ni", "Ni", "Ga", "Ga", "Ga", "Ga", "Ni", "Ni", "Ni", "Ni", "Ti", "Ti", "Ti", "Ti"], "cartesian_positions_angstrom": [[-5.281, -3.26, -14.881], [-6.02, 0.609, -14.924], [-2.142, -0.674, -14.786], [-2.953, 3.348, -14.188], [-7.443, 2.511, -14.12], [-4.505, 5.153, -13.866], [-6.825, -1.57, -13.883], [-3.742, 1.123, -13.854], [-4.526, -1.108, -13.294], [-1.326, 1.508, -13.183], [-2.133, 5.713, -13.2], [-5.064, 2.925, -12.516], [-6.098, 0.556, -12.226], [-5.1, -3.258, -12.219], [-2.386, -0.67, -12.169], [-1.54, 7.873, -11.868], [-2.864, 3.778, -11.741], [-4.59, 2.729, -10.436], [-1.64, 2.794, -10.331], [-3.111, 5.294, -10.283], [-4.744, -2.741, -10.305], [-3.021, -0.1, -10.307], [-6.166, 0.064, -10.282], [-6.22, -5.374, -10.01], [-3.1, 1.724, -9.741], [-4.64, -0.926, -9.753], [-4.718, 4.477, -9.673], [-6.154, 1.864, -9.653], [-6.326, -3.56, -9.638], [-1.484, 4.55, -9.597], [-1.508, -0.982, -9.569], [-3.11, 1.779, -7.836], [-4.655, -0.905, -7.836], [-4.675, 4.475, -7.793], [-6.174, 1.8, -7.771], [-1.539, 4.498, -7.748], [-6.244, -3.558, -7.762], [-1.561, -0.93, -7.72], [-4.674, -2.683, -7.176], [-3.116, -0.009, -7.179], [-6.182, 0.007, -7.164], [-7.756, 2.693, -7.184], [-4.642, 2.687, -7.161], [-1.576, 2.691, -7.159], [-3.118, 5.359, -7.139], [-4.659, -2.688, -5.288], [-6.205, -0.003, -5.281], [-3.112, 0.002, -5.289], [-4.652, 2.69, -5.28], [0.005, 0.001, -5.289], [-1.563, 2.689, -5.278], [-3.111, 5.371, -5.266], [-6.214, -3.588, -4.679], [-1.551, 4.482, -4.671], [-4.657, -0.898, -4.67], [-6.211, 1.794, -4.676], [-1.552, -0.895, -4.681], [-3.107, 1.79, -4.667], [-4.664, 4.481, -4.668], [-6.212, -3.586, -2.781], [-1.553, 4.483, -2.781], [-4.659, -0.897, -2.781], [-6.212, 1.793, -2.781], [-1.553, -0.897, -2.781], [-3.106, 1.793, -2.781], [-4.659, 4.483, -2.781], [-4.659, -2.69, -2.193], [-6.212, 0.0, -2.193], [-3.106, 0.0, -2.193], [-4.659, 2.69, -2.193], [0.0, 0.0, -2.193], [-1.553, 2.69, -2.193], [-3.106, 5.38, -2.193], [-4.659, -2.69, -0.294], [-6.212, 0.0, -0.294], [-3.106, 0.0, -0.294], [-4.659, 2.69, -0.294], [0.0, 0.0, -0.294], [-1.553, 2.69, -0.294], [-3.106, 5.38, -0.294], [-6.212, -3.586, 0.294], [-1.553, 4.483, 0.294], [-4.659, -0.897, 0.294], [-6.212, 1.793, 0.294], [-1.553, -0.897, 0.294], [-3.106, 1.793, 0.294], [-4.659, 4.483, 0.294], [-6.212, -3.586, 2.193], [-1.553, 4.483, 2.193], [-4.659, -0.897, 2.193], [-6.212, 1.793, 2.193], [-1.553, -0.897, 2.193], [-3.106, 1.793, 2.193], [-4.659, 4.483, 2.193], [-4.659, -2.69, 2.781], [-6.212, 0.0, 2.781], [-3.106, 0.0, 2.781], [-4.659, 2.69, 2.781], [0.0, 0.0, 2.781], [-1.553, 2.69, 2.781], [-3.106, 5.38, 2.781], [-4.658, -2.692, 4.697], [-6.215, 0.002, 4.694], [-3.104, 0.001, 4.69], [-4.66, 2.69, 4.686], [0.003, -0.003, 4.684], [-1.555, 2.693, 4.687], [-3.106, 5.379, 4.69], [-6.219, -3.591, 5.253], [-1.556, 4.484, 5.265], [-4.659, -0.893, 5.255], [-6.209, 1.797, 5.266], [-1.548, -0.896, 5.259], [-3.108, 1.797, 5.258], [-4.654, 4.478, 5.264], [-6.229, -3.594, 7.163], [-1.542, -0.89, 7.172], [-3.107, 1.797, 7.17], [-4.66, -0.892, 7.176], [-6.202, 1.8, 7.189], [-4.651, 4.474, 7.189], [-1.559, 4.488, 7.191], [-4.672, -2.702, 7.684], [-3.093, 0.008, 7.717], [-6.216, 0.008, 7.729], [-1.561, 2.686, 7.739], [-7.756, 2.692, 7.756], [-3.111, 5.399, 7.745], [-4.645, 2.68, 7.77], [-4.69, -2.719, 9.593], [-3.096, -0.003, 9.633], [-1.573, 2.689, 9.673], [-6.227, 0.0, 9.665], [-7.73, 2.697, 9.69], [-3.131, 5.424, 9.689], [-4.622, 2.679, 9.733], [-4.643, -0.938, 10.125], [-4.688, 4.518, 10.191], [-1.618, 4.485, 10.216], [-6.221, -3.59, 10.279], [-6.181, 1.797, 10.323], [-1.548, -0.841, 10.326], [-3.067, 1.748, 10.348], [-6.227, -0.214, 11.818], [-4.606, -2.245, 12.322], [-1.59, 0.574, 12.584], [-3.931, 0.074, 12.578], [-0.773, 2.854, 12.588], [-1.61, 6.794, 12.643], [-4.621, 4.053, 12.725], [-5.512, 1.851, 13.241], [-2.274, 4.558, 13.32], [-2.422, -1.683, 13.895], [-5.485, -4.335, 13.895], [-3.052, 2.212, 13.951], [-6.129, -0.468, 14.161], [-3.876, 0.052, 15.081], [-0.794, 2.742, 15.079], [-4.628, 4.043, 15.095], [-1.533, 6.717, 15.031], [-4.645, -2.223, 15.819], [-1.54, 0.485, 15.724], [-5.435, 1.838, 15.76], [-2.331, 4.515, 15.82], [-5.45, -4.463, 16.469], [-2.311, -1.733, 16.463], [-6.209, -0.382, 16.679], [-3.109, 2.261, 16.589], [-1.579, 6.782, 17.482], [-4.662, 4.105, 17.509], [-0.76, 2.718, 17.508], [-3.851, 0.01, 17.51], [-4.645, -2.178, 18.52], [-1.562, 0.487, 18.381], [-5.405, 1.812, 18.279], [-2.324, 4.544, 18.399], [-5.432, -4.444, 19.1], [-2.32, -1.75, 19.218], [-6.223, -0.41, 19.173], [-3.086, 2.299, 19.174], [-1.53, 6.784, 19.995], [-4.694, 4.094, 20.006], [-0.741, 2.719, 19.997], [-3.909, 0.038, 20.009], [-2.388, 4.586, 20.937], [-5.409, 1.855, 20.785], [-1.59, 0.429, 20.896], [-4.551, -2.165, 21.029]]}, "structure_relaxed_in_r2scan": {"lattice_angstrom": [[-1.553, 8.069, 0.0], [-6.212, -5.38, 0.0], [-0.942, 3.071, 36.426]], "species": ["Ni", "Ni", "Ni", "Ni", "Ga", "Ga", "Ga", "Ga", "Ni", "Ni", "Ni", "Ni", "Ti", "Ti", "Ti", "Ni", "Ti", "N", "N", "N", "N", "N", "N", "N", "Al", "Al", "Al", "Al", "Al", "Al", "Al", "N", "N", "N", "N", "N", "N", "N", "Al", "Al", "Al", "Al", "Al", "Al", "Al", "N", "N", "N", "N", "N", "N", "N", "Al", "Al", "Al", "Al", "Al", "Al", "Al", "N", "N", "N", "N", "N", "N", "N", "Al", "Al", "Al", "Al", "Al", "Al", "Al", "N", "N", "N", "N", "N", "N", "N", "Al", "Al", "Al", "Al", "Al", "Al", "Al", "N", "N", "N", "N", "N", "N", "N", "Al", "Al", "Al", "Al", "Al", "Al", "Al", "N", "N", "N", "N", "N", "N", "N", "Al", "Al", "Al", "Al", "Al", "Al", "Al", "N", "N", "N", "N", "N", "N", "N", "Al", "Al", "Al", "Al", "Al", "Al", "Al", "N", "N", "N", "N", "N", "N", "N", "Al", "Al", "Al", "Al", "Al", "Al", "Al", "Ni", "Ni", "Ni", "Ga", "Ga", "Ga", "Ga", "Ni", "Ni", "Ti", "Ti", "Ti", "Ti", "Ni", "Ni", "Ni", "Ni", "Ga", "Ga", "Ga", "Ga", "Ni", "Ni", "Ni", "Ni", "Ti", "Ti", "Ti", "Ti", "Ni", "Ni", "Ni", "Ni", "Ga", "Ga", "Ga", "Ga", "Ni", "Ni", "Ni", "Ni", "Ti", "Ti", "Ti", "Ti"], "cartesian_positions_angstrom": [[-5.269, -3.266, -14.811], [-6.023, 0.596, -14.873], [-2.205, -0.702, -14.733], [-2.966, 3.329, -14.3], [-7.489, 2.503, -14.048], [-4.504, 5.128, -13.81], [-6.852, -1.582, -13.858], [-3.747, 1.105, -13.798], [-4.539, -1.122, -13.29], [-1.375, 1.538, -13.12], [-2.146, 5.688, -13.158], [-5.077, 2.915, -12.553], [-6.089, 0.535, -12.204], [-5.127, -3.24, -12.193], [-2.409, -0.726, -12.102], [-1.568, 7.897, -11.828], [-2.89, 3.732, -11.786], [-4.588, 2.725, -10.394], [-1.632, 2.786, -10.292], [-3.125, 5.33, -10.26], [-4.747, -2.744, -10.274], [-3.022, -0.09, -10.263], [-6.165, 0.069, -10.262], [-6.217, -5.372, -9.957], [-3.096, 1.734, -9.729], [-4.641, -0.925, -9.757], [-4.708, 4.483, -9.682], [-6.149, 1.873, -9.655], [-6.33, -3.56, -9.623], [-1.501, 4.554, -9.625], [-1.508, -0.971, -9.549], [-3.107, 1.785, -7.802], [-4.654, -0.903, -7.811], [-4.674, 4.474, -7.773], [-6.172, 1.799, -7.747], [-1.544, 4.506, -7.742], [-6.239, -3.556, -7.729], [-1.562, -0.924, -7.686], [-4.669, -2.68, -7.179], [-3.118, -0.004, -7.179], [-6.185, 0.006, -7.174], [-7.753, 2.695, -7.192], [-4.642, 2.689, -7.164], [-1.572, 2.701, -7.166], [-3.118, 5.361, -7.146], [-4.656, -2.686, -5.274], [-6.206, -0.0, -5.272], [-3.113, 0.004, -5.274], [-4.651, 2.693, -5.268], [0.007, 0.003, -5.277], [-1.563, 2.693, -5.267], [-3.108, 5.371, -5.256], [-6.213, -3.585, -4.689], [-1.55, 4.484, -4.678], [-4.658, -0.896, -4.677], [-6.21, 1.795, -4.685], [-1.551, -0.894, -4.692], [-3.107, 1.793, -4.674], [-4.662, 4.483, -4.675], [-6.212, -3.586, -2.781], [-1.553, 4.483, -2.781], [-4.659, -0.897, -2.781], [-6.212, 1.793, -2.781], [-1.553, -0.897, -2.781], [-3.106, 1.793, -2.781], [-4.659, 4.483, -2.781], [-4.659, -2.69, -2.193], [-6.212, 0.0, -2.193], [-3.106, 0.0, -2.193], [-4.659, 2.69, -2.193], [0.0, 0.0, -2.193], [-1.553, 2.69, -2.193], [-3.106, 5.38, -2.193], [-4.659, -2.69, -0.294], [-6.212, 0.0, -0.294], [-3.106, 0.0, -0.294], [-4.659, 2.69, -0.294], [0.0, 0.0, -0.294], [-1.553, 2.69, -0.294], [-3.106, 5.38, -0.294], [-6.212, -3.586, 0.294], [-1.553, 4.483, 0.294], [-4.659, -0.897, 0.294], [-6.212, 1.793, 0.294], [-1.553, -0.897, 0.294], [-3.106, 1.793, 0.294], [-4.659, 4.483, 0.294], [-6.212, -3.586, 2.193], [-1.553, 4.483, 2.193], [-4.659, -0.897, 2.193], [-6.212, 1.793, 2.193], [-1.553, -0.897, 2.193], [-3.106, 1.793, 2.193], [-4.659, 4.483, 2.193], [-4.659, -2.69, 2.781], [-6.212, 0.0, 2.781], [-3.106, 0.0, 2.781], [-4.659, 2.69, 2.781], [0.0, 0.0, 2.781], [-1.553, 2.69, 2.781], [-3.106, 5.38, 2.781], [-4.658, -2.7, 4.686], [-6.214, -0.007, 4.685], [-3.105, -0.008, 4.681], [-4.659, 2.682, 4.68], [0.002, -0.01, 4.679], [-1.555, 2.686, 4.68], [-3.107, 5.372, 4.684], [-6.218, -3.598, 5.263], [-1.556, 4.476, 5.275], [-4.659, -0.905, 5.266], [-6.209, 1.787, 5.274], [-1.549, -0.904, 5.269], [-3.107, 1.786, 5.268], [-4.655, 4.47, 5.276], [-6.226, -3.606, 7.158], [-1.544, -0.905, 7.168], [-3.107, 1.777, 7.165], [-4.662, -0.913, 7.166], [-6.202, 1.781, 7.179], [-4.653, 4.462, 7.184], [-1.56, 4.474, 7.184], [-4.673, -2.717, 7.726], [-3.102, -0.015, 7.747], [-6.213, -0.013, 7.755], [-1.56, 2.67, 7.76], [-7.755, 2.677, 7.771], [-3.111, 5.385, 7.774], [-4.644, 2.663, 7.788], [-4.689, -2.746, 9.61], [-3.109, -0.035, 9.637], [-1.574, 2.674, 9.666], [-6.214, -0.021, 9.655], [-7.727, 2.684, 9.673], [-3.128, 5.412, 9.691], [-4.616, 2.657, 9.712], [-4.641, -0.978, 10.206], [-4.682, 4.488, 10.225], [-1.608, 4.469, 10.231], [-6.228, -3.609, 10.32], [-6.179, 1.787, 10.318], [-1.544, -0.845, 10.35], [-3.063, 1.723, 10.361], [-6.248, -0.184, 11.839], [-4.617, -2.097, 12.603], [-1.577, 0.623, 12.54], [-3.932, 0.191, 12.581], [-0.797, 2.917, 12.583], [-1.613, 6.846, 12.605], [-4.63, 4.146, 12.705], [-5.528, 1.934, 13.187], [-2.298, 4.631, 13.342], [-2.411, -1.581, 13.898], [-5.518, -4.281, 13.86], [-3.076, 2.293, 13.956], [-6.145, -0.374, 14.158], [-3.898, 0.142, 15.091], [-0.812, 2.839, 15.073], [-4.608, 4.151, 15.086], [-1.545, 6.811, 15.014], [-4.641, -2.142, 15.77], [-1.554, 0.572, 15.697], [-5.443, 1.949, 15.712], [-2.333, 4.616, 15.832], [-5.468, -4.364, 16.42], [-2.33, -1.638, 16.485], [-6.184, -0.305, 16.646], [-3.115, 2.34, 16.577], [-1.556, 6.854, 17.46], [-4.663, 4.182, 17.488], [-0.758, 2.803, 17.489], [-3.859, 0.09, 17.517], [-4.643, -2.104, 18.485], [-1.554, 0.547, 18.34], [-5.394, 1.894, 18.234], [-2.33, 4.613, 18.415], [-5.422, -4.373, 19.065], [-2.33, -1.679, 19.203], [-6.208, -0.331, 19.153], [-3.077, 2.36, 19.158], [-1.558, 6.843, 19.957], [-4.666, 4.163, 20.02], [-0.718, 2.79, 19.984], [-3.885, 0.096, 20.043], [-2.36, 4.641, 20.926], [-5.424, 1.932, 20.729], [-1.571, 0.534, 20.854], [-4.588, -2.097, 21.023]]}}], "notes_on_the_results": {"notes": ["the search could add or remove atoms at the chemical potentials given, as if from a reservoir, and the interface energy includes what that gained; had the two crystals been their only source, with pure elements left over, the same cells would give 2.22 J/m², or less if those elements reacted in turn"]}, "run_times": ["structure search with the learned potential PET-MAD (188 atoms): 813 s on 16 vCPUs (AMD EPYC).", "r²SCAN relaxation in our DFT code (188 atoms): 517 s on 16 vCPUs (Intel Xeon).", "r²SCAN single point in our DFT code (188 atoms): 2,702 s on 16 vCPUs (Intel Xeon)."]}